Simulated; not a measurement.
{"formula": "CeYS2F2", "space_group": "P4mm", "property": "magnetic ground state among collinear orders", "method": {"name": "r²SCAN", "program": "dft", "known_error": "On compounds of Ce, Yb and the actinides in our tests, it told rightly whether a magnet has a net moment or is an antiferromagnet in 29 of 41, and gave moments to 30 of 43 that have no magnetic order. Its competing phases and elements may have used any of our builds. Put on one zero, their energies agreed within 0.13 meV per atom in nine of ten, but about one magnetic run in fifty ended in another state."}, "notes": ["The moments are spins alone, and a site's is that within a sphere whose radius is about 0.4 of its atom's shortest bond.", "r²SCAN leaves the 4f electron of trivalent Ce at the Fermi level, which can make an insulator a metal. A partly filled 4f shell has several states in r²SCAN, and a calculation can end in one that is up to 0.1 eV per atom above the lowest.", "Without a U, r²SCAN can turn an insulating oxide or halide with moments into a metal.", "r²SCAN can give a metal moments that are too large, or that the real one lacks, and can choose the wrong order.", "The moment on Ce is the spin alone, without the orbital moment, which opposes the spin and is usually larger."], "caution": "Some of these results are doubtful; see the notes after them.", "values": {"magnetic_order": "ferromagnetic", "kind_of_order_is_decided_in_this_method": false, "net_moment_μB_per_formula_unit": 1.0, "magnetisation_T": 0.11, "site_moments_μB": {"Ce": 0.95}, "list_of_orders_from_another_structure_or_filling": [{"order": "parallel spins", "energy_meV_per_magnetic_atom": 0}, {"order": "spins opposed in none of the Ce–Ce pairs at 3.88 Å, none at 5.49 Å and all at 6.91 Å", "energy_meV_per_magnetic_atom": 0.1}, {"order": "spins opposed in half of the Ce–Ce pairs at 3.88 Å, all at 5.49 Å and none at 6.91 Å", "energy_meV_per_magnetic_atom": 1.8}, {"order": "spins opposed in all of the Ce–Ce pairs at 3.88 Å, none at 5.49 Å and all at 6.91 Å", "energy_meV_per_magnetic_atom": 2.4}]}, "structure": {"cell": {"a": 3.883, "c": 6.912}, "sites": [["Ce", "1a", 0, 0, 0], ["Y", "1b", 0.5, 0.5, 0.458], ["S", "1a", 0, 0, 0.5755], ["S", "1b", 0.5, 0.5, 0.8694], ["F", "2c", 0.5, 0, 0.2369]], "relaxed_in": "r²SCAN", "starting_structure": "a calculated one from the Open Quantum Materials Database"}, "ground_state": {"method": "r²SCAN", "program": "dft", "energy_above_hull_meV_per_atom": 20}, "notes_on_the_results": {"notes": ["By their coarse meshes of k-points, the list's energies can be several meV off.", "The runs in the list of orders had another structure, spin state or filling of the orbitals than the ground state, so their energies don't measure the coupling of its spins.", "The magnetic order is undecided, since the lowest states are too close to rank with confidence. One of them has opposed spins and no net moment, and the values are for another. The pairs that S bridges at over 140° are Ce–S–Ce at 5.49 Å (144°).", "This is the lowest state found from 16 collinear starts. The list's distances and energies, per Ce, are from rougher runs with fewer k-points, on one structure close to the final one. With the two compared states relaxed and with the full k-points, the best other state lies within 0.1 meV per Ce of it. The list leaves out further states, from +2.5 up.", "Parallel spins gain 202 meV per Ce on leaving the crystal's symmetry, under which the electrons share a degenerate level's orbitals equally. That comes from filling some of those orbitals rather than others, together with the distortion, and mostly from the filling if the atoms hardly move.", "Spin–orbit coupling, which the search of orders leaves out, splits an f shell's levels by itself, so the real crystal may gain nothing by distorting.", "It is a half-metal, with its gap in the minority spin."]}}